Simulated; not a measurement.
{"title": "H₂O breaking the Si–O back bond of (*O)₂Si(OH)₂, with a neighbouring group of the surface as the proton's relay, on amorphous SiO₂ with 4.1 OH per nm², at site 2", "sort": "cleavage of a back bond", "process": "chemical etching, by neutral molecules or atoms in a vacuum, with no ions, light or solvent", "equation": "(*O)₂Si(OH)₂ + H₂O(g) → (*O)Si(OH)₃ + *OH", "notation": "A star marks an atom that is bound to the rest of the solid, a dot a dangling bond, and (g) one molecule or atom in the gas.", "surface": "amorphous SiO₂ with 4.1 OH per nm². The values are those of this slab's site 2 alone, and a glass's other sites can differ widely, even with the same formula.", "molecules": ["H₂O, water"], "series": [{"series": "A molecule breaks one of a surface atom's bonds (the proton's relay: a group of the surface; the surface: amorphous SiO₂ with 4.1 OH per nm²; the site: 2; the bond: to *O (a back bond); the atom's end groups: (OH)₂; the atom's bonds to the solid: 2)", "what_changes": "the etchant", "here": "H₂O"}, {"series": "A molecule breaks one of a surface atom's bonds (the etchant: H₂O; the surface: amorphous SiO₂ with 4.1 OH per nm²; the site: 2; the bond: to *O (a back bond); the atom's end groups: (OH)₂; the atom's bonds to the solid: 2)", "what_changes": "the proton's relay", "here": "a group of the surface"}, {"series": "A molecule breaks one of a surface atom's bonds (the etchant: H₂O; the proton's relay: a group of the surface; the atom's end groups: (OH)₂; the atom's bonds to the solid: 2; the kind of bond: one to the solid)", "what_changes": "the surface and its site", "here": "amorphous SiO₂ with 4.1 OH per nm²; site 2; (*O)₂Si(OH)₂; bond to *O (a back bond)"}, {"series": "A molecule breaks one of a surface atom's bonds (the etchant: H₂O; the proton's relay: a group of the surface; the surface: amorphous SiO₂ with 4.1 OH per nm²; the site: 2; the atom's end groups at first: (OH)₂; the kind of bond: one to the solid; the earlier steps' gas: H₂O)", "what_changes": "the number of earlier steps on that atom", "here": "0, (*O)₂Si(OH)₂, bond to *O (a back bond)"}], "method": {"slab": "The slab was cut from a glass that the learned potential PET-MAD-S 1.6 quenched from the melt, and that r²SCAN+rVV10 relaxed to zero stress. Its lower part is held, and the cut bonds there are capped with H or OH. That potential chose which silanols to condense, and annealed the top, and r²SCAN+rVV10 then chose among several forms. For this record DFT relaxed all but the 34 held atoms of the slab's 101 (Si₂₉H₁₂O₆₀), in a periodic cell of 12.05 by 12.04 Å at 91° (1.45 nm²) that is 25 Å high.", "dft": "Plane-wave PAW DFT, with a cutoff of 540 eV (around which the plane waves fade out), the Γ point alone, Gaussian smearing of 0.01 eV and a dipole correction. Each gas is one molecule in a box, at the same cutoff. Structures were converged on r²SCAN+rVV10's own forces, to 0.03 eV/Å unless a doubt says otherwise, by our optimiser, in which a learned potential only chooses the next point. Each energy is then a single point with a search for lower electronic states, magnetic ones included. The values in HSE06-D3(BJ), rev-vdW-DF2, RPBE and ωB97M-V are such single points on r²SCAN+rVV10's structures, and not those methods' own minima or saddles. RPBE has no dispersion term, so can put a state that dispersion binds, as it does a large adsorbed molecule, far too high.", "search": "Paths were searched with the potential PET-MAD (PET-MAD-S 1.6, learned from r²SCAN without spin), with D3(BJ) added. From 3 choices of reacting atoms it relaxed 179 poses with the bonds half made, tried to climb from 27 of them to saddles, and drove the bonds from 16 other starts, and found 10 paths, repeats included. 3 of the lowest paths were then tried in DFT. The record gives one that runs downhill from the gas if there is one, and otherwise the lowest, preferring those without side reactions. Each saddle has a negative curvature in DFT, and was followed down on both sides. A lower path, or another reaction altogether, may exist. Any barrier between the gas and the path's start wasn't searched for in DFT. Beside those counts, a second search from 39 new starts, with another learned potential, offered DFT no further path. The lowest product was also sought by a second search, from new starts. Paths were only sought at the bonds that have a relay nearby, but products at any of the site's like bonds.", "clusters": "A value “on a cluster” is the slab's in ωB97M-V, plus the named method's less ωB97M-V's on H12O6Si3, which is cut from each structure around the reacting atoms, with H on its 7 cut bonds. A gas is its own cluster. Those runs are the DFT code's, all-electron and scalar-relativistic, with the functionals in x2c-TZVPPall with added diffuse functions, and with no counterpoise correction. CCSD(T) is on restricted Hartree–Fock orbitals, with a frozen core and frozen natural orbitals, in x2c-TZVPPall, and MP2 adds the step to x2c-QZVPPall with diffuse functions, without extrapolating. Whatever the cluster leaves out, such as most of a molecule's binding by dispersion, stays the hybrid's. As a test of the cut, the change from r²SCAN+rVV10 to ωB97M-V in the barrier differs by 0.13 eV between cluster and slab, or 6% of that value. The lowest product has a cluster of its own, around its reacting atoms and any other changed bonds, which is cut from the surface before the step too. No test of that cut is given.", "zero_point_terms": "They are harmonic, from the vibrations of 14 atoms at and around the reacting bonds, with all the others held.", "warnings": "The optimiser's points go through the program's interface for dynamics, which can warn of a trajectory's energy whenever the search jumps to an unrelated structure. A real change of electronic state at a given structure shows against its single point, and is then listed as a doubt."}, "known_errors": ["Where 17 saddles from the same search were set against experiments, mostly for small molecules on silicon and metals, r²SCAN+rVV10's energy from the gas was off by 0.38 eV on average (70% of their mean size), and too low in 16. Against seven measured activation energies of eliminations from silanes, halodisilanes and germanes in the gas, r²SCAN+rVV10 with zero-point terms was off by 0.18 eV on average (8%), and missed our mark on the changes between like reactions (0.28 eV off, or about 100% of their mean size). On those molecules ωB97M-V (7%) and CCSD(T) (5%) met our marks. The highest step of one atom's removal didn't predict the measured activation energies of eight whole etches of Si and SiO₂, and missed our mark. Three of those, all by halogens or their atoms, had a stage for which no path to a stable product was found, and the other five were off by 0.8 eV on average (about 80%).", "In a random 44 steps with a whole barrier, a harder search from another seed moved that by a mean 0.04 eV (3%), and lowered no highest saddle by over 0.05 eV, but in two it found only a barrier 0.3 or 0.5 eV (5 or 48%) higher. Of eight with a partial or stray path, it lowered one by 1.05 eV (75% of those barriers' mean). Of 11 with no barrier, it gave a saddle in one. ", "Energies are electronic ones, extrapolated to no smearing, with no zero-point, thermal or entropy terms and no spin–orbit coupling. They hold for this slab and coverage, and the slab's size wasn't varied for this case."], "doubts": ["This is one patch of 1.5 nm² of one glass, whose sites differ from each other and from other patches'. It has strained small rings, and hollows about 5 Å deep.", "Some of these results are doubtful; see the notes after them."], "reacting_bonds": {"mechanism_searched": "The reacting Si atom gains OH, and the O atom from which it parts gains H. The proton goes by way of a neighbouring group of the surface, which takes it and gives up one of its own.", "site_and_mechanism": "by a relay", "bonds_to_form": ["Si72–O102", "O90–H103", "O70–H91"], "bonds_to_break": ["O102–H103", "O90–H91", "Si72–O70"]}, "outcome": "One saddle was found on the path.", "values": [{"quantity": "barrier", "definition": "The energy of the saddle less that of the adsorbed complex. The path itself starts 0.53 eV above the latter, and no barrier between those two was calculated.", "eV": {"r²SCAN+rVV10": 2.25, "CCSD(T) on a cluster": 2.37, "HSE06-D3(BJ)": 2.36, "rev-vdW-DF2": 2.07, "RPBE": 2.42, "ωB97M-V": 2.26}, "agreement": "The slab's 4 methods with dispersion span 0.29 eV, or 13% of r²SCAN+rVV10's value.", "zero_point_term_to_add_eV": {"r²SCAN+rVV10": -0.1}}, {"quantity": "saddle's energy from the gas", "definition": "The energy of the saddle less that of the reactants apart. It's negative where the saddle lies below the gas's level.", "eV": {"r²SCAN+rVV10": 1.55, "CCSD(T) on a cluster": 1.74, "HSE06-D3(BJ)": 1.71, "rev-vdW-DF2": 1.43, "RPBE": 2.07, "ωB97M-V": 1.63}, "agreement": "The slab's 4 methods with dispersion agree on the sign, and span 0.28 eV, or 18% of r²SCAN+rVV10's value. RPBE, without dispersion, has the same sign as r²SCAN+rVV10.", "zero_point_term_to_add_eV": {"r²SCAN+rVV10": 0.0}}, {"quantity": "reverse barrier", "definition": "The energy of the saddle less that of the path's end.", "eV": {"r²SCAN+rVV10": 1.76, "CCSD(T) on a cluster": 1.88, "HSE06-D3(BJ)": 1.85, "rev-vdW-DF2": 1.57, "RPBE": 1.81, "ωB97M-V": 1.82}, "agreement": "The slab's 4 methods with dispersion span 0.28 eV, or 16% of r²SCAN+rVV10's value.", "zero_point_term_to_add_eV": {"r²SCAN+rVV10": -0.07}}, {"quantity": "adsorption energy", "definition": "The energy of the adsorbed complex less that of the reactants apart. It's negative where the gas binds, before it reacts. Only places near the reacting sites were searched.", "eV": {"r²SCAN+rVV10": -0.7, "CCSD(T) on a cluster": -0.62, "HSE06-D3(BJ)": -0.65, "rev-vdW-DF2": -0.64, "RPBE": -0.35, "ωB97M-V": -0.63}, "agreement": "The slab's 4 methods with dispersion agree on the sign, and span 0.07 eV, or 10% of r²SCAN+rVV10's value. RPBE, without dispersion, has the same sign as r²SCAN+rVV10.", "zero_point_term_to_add_eV": {"r²SCAN+rVV10": 0.1}}, {"quantity": "reaction energy", "definition": "The energy of the path's end less that of the reactants apart. It's negative where the step releases energy. The product is the minimum in which this path ends, and may not be the lowest.", "eV": {"r²SCAN+rVV10": -0.21, "CCSD(T) on a cluster": -0.14, "HSE06-D3(BJ)": -0.14, "rev-vdW-DF2": -0.14, "RPBE": 0.27, "ωB97M-V": -0.18}, "agreement": "The slab's 4 methods with dispersion agree on the sign, and span 0.07 eV, or 33% of r²SCAN+rVV10's value. RPBE, without dispersion, has the opposite sign to r²SCAN+rVV10.", "zero_point_term_to_add_eV": {"r²SCAN+rVV10": 0.07}}, {"quantity": "reaction energy to the lowest product found", "definition": "The same equation's energy, to the lowest product of a separate search over sites and conformers, which a learned potential proposed and DFT relaxed. No path to that product was calculated. This case's series take this value. Its route or site: by a relay. In it O60 is bonded to H101 and Si46; Si72 is bonded to O94, O96, O102 and O70; O100 is bonded to H103 and Si79; H101 is bonded to O60; O102 is bonded to H104 and Si72; H103 is bonded to O100.", "eV": {"r²SCAN+rVV10": -0.47, "CCSD(T) on a cluster": -0.41, "HSE06-D3(BJ)": -0.42, "rev-vdW-DF2": -0.49, "RPBE": -0.4, "ωB97M-V": -0.44}, "agreement": "The slab's 4 methods with dispersion agree on the sign, and span 0.07 eV, or 15% of r²SCAN+rVV10's value. RPBE, without dispersion, has the same sign as r²SCAN+rVV10."}], "notes": ["No rate is given, since the barrier or the vibrations that were calculated don't support one."], "states": {"about": "All of these are r²SCAN+rVV10's, unless a key names another method. An atom's number is its place in the cell, and a bonded neighbour is any atom within about 1.3 times the sum of the covalent radii, which at a saddle can be a mere contact. Energies count from the surface before the step, with any arriving gas far away. An imaginary wavenumber is from DFT's curvature along a direction that the optimiser's model gave, so its size is a lower limit. Stiff vibrations are the harmonic ones above 1300 cm⁻¹, of the atoms around the reacting bonds alone. A slab's gap and edges are those of the whole thin slab at its k-points, surface states and underside included, so they aren't the material's own. Where a molecule has no bound empty level, its LUMO is a state of its box. The dipole is the whole cell's, and is positive where its positive end is on top.", "in_order": [{"state": "the surface before the step", "is": "a minimum", "lengths_Å": {"O70–H91": 3.65, "O90–H91": 0.96, "Si72–O70": 1.64}, "stiff_vibrations_per_cm": [3633, 3646, 3777], "bonded_neighbours_Å": {"O70": "Si79 1.60, Si72 1.64", "Si72": "O94 1.60, O96 1.63, O70 1.64, O60 1.64", "O90": "H91 0.96, Si69 1.63", "H91": "O90 0.96"}, "bader_charges_e": {"O70": -1.68, "Si72": 3.34, "O90": -1.45, "H91": 0.62}, "gap_eV": {"r²SCAN+rVV10": 6.22, "HSE06-D3(BJ)": 7.34}, "band_edges_from_the_vacuum_eV": {"r²SCAN+rVV10": {"highest_filled": -8.15, "lowest_empty": -1.93}, "HSE06-D3(BJ)": {"highest_filled": -9.09, "lowest_empty": -1.75}}, "dipole_e_Å": -0.49, "angles_deg": {"Si72–O70–Si79": 133}}, {"state": "the arriving gas", "is": "a molecule of H₂O", "lengths_Å": {"O102–H103": 0.96}, "stiff_vibrations_per_cm": [1642, 3811, 3913], "bonded_neighbours_Å": {"O102": "H103 0.96, H104 0.96", "H103": "O102 0.96"}, "bader_charges_e": {"O102": -1.13, "H103": 0.57}, "homo_lumo_gap_eV": {"r²SCAN+rVV10": 7.22, "HSE06-D3(BJ)": 7.97}}, {"state": "the adsorbed complex", "is": "a minimum off the path, the lowest that was found with the gas whole, which may lie at another site", "energy_eV": -0.7, "lengths_Å": {"O102–H103": 0.96, "O102–H93": 1.77, "H104–O98": 1.83}, "stiff_vibrations_per_cm": [1654, 3490, 3568, 3635, 3782, 3862], "bonded_neighbours_Å": {"H93": "O92 0.98", "O98": "H99 0.99, Si74 1.61", "O102": "H103 0.96, H104 0.98", "H103": "O102 0.96", "H104": "O102 0.98"}, "bader_charges_e": {"H93": 0.65, "O98": -1.49, "O102": -1.2, "H103": 0.58, "H104": 0.63, "sum over the atoms from the gas": 0.01}, "gap_eV": {"r²SCAN+rVV10": 6.36, "HSE06-D3(BJ)": 7.48}, "dipole_e_Å": -0.29}, {"state": "the path's start", "is": "a minimum", "energy_eV": -0.17, "lengths_Å": {"Si72–O102": 3.91, "O90–H103": 2.03, "O70–H91": 3.98, "O102–H103": 0.96, "O90–H91": 0.96, "Si72–O70": 1.63}}, {"state": "the saddle", "is": "a saddle", "energy_eV": 1.55, "lengths_Å": {"Si72–O102": 1.69, "O90–H103": 1.09, "O70–H91": 1.92, "O102–H103": 1.39, "O90–H91": 1.01, "Si72–O70": 3.35}, "angles_deg": {"H103–O102–Si72": 136, "O70–Si72–O102": 70, "O102–H103–O90": 175, "H91–O90–H103": 100, "O90–H91–O70": 144, "Si72–O70–H91": 89}, "imaginary_wavenumber_per_cm": 37, "stiff_vibrations_per_cm": [1630, 1892, 3028, 3054, 3786, 3800], "bonded_neighbours_Å": {"O70": "Si79 1.56", "Si72": "O96 1.61, O94 1.62, O60 1.63, O102 1.69", "O90": "H91 1.01, H103 1.09, Si69 1.72", "H91": "O90 1.01", "O102": "H104 0.97, Si72 1.69", "H103": "O90 1.09"}, "bader_charges_e": {"O70": -1.6, "Si72": 3.33, "O90": -1.44, "H91": 0.7, "O102": -1.4, "H103": 0.68, "sum over the atoms from the gas": -0.09}, "gap_eV": {"r²SCAN+rVV10": 4.7, "HSE06-D3(BJ)": 5.73}, "dipole_e_Å": -0.33}, {"state": "the path's end", "is": "a minimum", "energy_eV": -0.21, "lengths_Å": {"Si72–O102": 1.64, "O90–H103": 0.97, "O70–H91": 0.96, "O102–H103": 1.89, "O90–H91": 2.98, "Si72–O70": 3.09}, "stiff_vibrations_per_cm": [3508, 3569, 3792, 3837, 3843], "bonded_neighbours_Å": {"O70": "H91 0.96, Si79 1.61", "Si72": "O94 1.62, O96 1.63, O60 1.63, O102 1.64", "O90": "H103 0.97, Si69 1.61", "H91": "O70 0.96", "O102": "H104 0.96, Si72 1.64", "H103": "O90 0.97"}, "bader_charges_e": {"O70": -1.45, "Si72": 3.34, "O90": -1.48, "H91": 0.63, "O102": -1.42, "H103": 0.65, "sum over the atoms from the gas": -0.17}, "gap_eV": {"r²SCAN+rVV10": 6.17, "HSE06-D3(BJ)": 7.28}, "dipole_e_Å": -0.3}]}, "structures": {"about": "Positions in Å of the reacting groups and the atoms that hold them, with the vacuum along +z. The minima and saddles are r²SCAN+rVV10's. The slab is periodic in its plane, so two bonded atoms may be printed a cell apart.", "the path's start": "O60 8.00 5.88 13.01; Si69 5.92 11.36 14.37; O70 9.68 6.77 14.86; Si72 8.56 5.63 14.51; Si79 11.26 6.53 14.87; O90 7.15 10.43 14.86; H91 7.86 10.25 14.23; O94 7.36 5.77 15.59; O96 9.28 4.17 14.58; O102 7.83 8.52 17.04; H103 7.47 9.14 16.39; H104 7.58 7.65 16.71", "the saddle": "O60 7.79 6.00 13.14; Si69 6.07 11.00 14.36; O70 9.44 8.17 14.32; Si72 7.01 5.88 14.56; Si79 10.70 7.29 14.57; O90 7.15 9.73 14.76; H91 8.10 9.54 14.47; O94 5.60 5.09 14.44; O96 7.95 5.16 15.65; O102 6.46 7.37 15.14; H103 6.80 8.71 14.93; H104 5.55 7.30 15.46", "the path's end": "O60 7.81 6.02 13.15; Si69 6.00 11.19 14.41; O70 9.68 7.62 14.62; Si72 7.08 5.94 14.61; Si79 11.08 6.83 14.75; O90 7.19 10.24 14.93; H91 9.65 8.57 14.74; O94 5.68 5.14 14.53; O96 8.04 5.15 15.66; O102 6.73 7.44 15.17; H103 7.06 9.28 14.86; H104 6.21 7.45 15.98"}, "notes_on_the_results": {"doubts": ["The path's start lies 0.53 eV above the adsorbed complex. No path up to it was converged, so a higher saddle may lie there."]}, "run_times": ["search for the lowest product with the learned potential PET-MAD and D3(BJ), 2 runs (104 atoms): 358 to 509 s each on 16 vCPUs (AMD EPYC, Intel Xeon).", "search for the step's paths with the learned potential PET-MAD and D3(BJ) (104 atoms): 7,408 s on 16 vCPUs (AMD EPYC).", "starts for a second search with the learned potential PET-MAD and D3(BJ) (104 atoms): 554 s on 8 vCPUs (AMD EPYC).", "searches for saddles and their ends with a learned potential, and not DFT (104 atoms): 183 s on one shared H100.", "r²SCAN+rVV10 relaxation, with the learned potential PET-MAD choosing the steps, 13 runs (101 to 104 atoms): 32 to 1,005 s each on 16 vCPUs (AMD EPYC, Intel Xeon, Intel Xeon 6975P-C).", "r²SCAN+rVV10 single point, with a search for lower electronic states, 16 runs (101 to 104 atoms): 37 to 143 s each on 16 vCPUs (AMD EPYC, Intel Xeon, Intel Xeon 6975P-C).", "r²SCAN+rVV10 relaxation of a molecule in the DFT code, with the learned potential PET-MAD choosing the steps (3 atoms): 9 s on 8 vCPUs (AMD EPYC).", "r²SCAN+rVV10 single point of a molecule in the DFT code, with a search for lower electronic states (3 atoms): 13 s on 8 vCPUs (AMD EPYC).", "r²SCAN+rVV10 search for saddles and their ends in the DFT code, with the learned potential PET-MAD choosing the steps (104 atoms): 669 s on 16 vCPUs (AMD EPYC).", "first guesses at the step's saddles with the learned potential PET-MAD and D3(BJ) (104 atoms): 331 s on 16 vCPUs (AMD EPYC).", "relaxations with a learned potential, and not DFT (104 atoms): 57 s on one shared H100.", "checks of the proposed structures with the learned potential PET-MAD and D3(BJ) (104 atoms): 21 s on 8 vCPUs (AMD EPYC).", "rev-vdW-DF2 single point, with a search for lower electronic states, 2 runs (101 to 104 atoms): 26 to 34 s each on 16 vCPUs (AMD EPYC).", "RPBE single point, with a search for lower electronic states, 2 runs (101 to 104 atoms): 24 to 28 s each on 16 vCPUs (AMD EPYC).", "HSE06-D3(BJ) single point, with a search for lower electronic states, 2 runs (101 to 104 atoms): 13 to 22 s each on one H200.", "ωB97M-V single point, with a search for lower electronic states (104 atoms): 20 s on one H200.", "rev-vdW-DF2 single point of a molecule in the DFT code, with a search for lower electronic states (3 atoms): 9 s on 8 vCPUs (AMD EPYC).", "RPBE single point of a molecule in the DFT code, with a search for lower electronic states (3 atoms): 6 s on 8 vCPUs (AMD EPYC).", "HSE06-D3(BJ) single point of a molecule in the DFT code, with a search for lower electronic states (3 atoms): 11 s on 8 vCPUs (AMD EPYC).", "ωB97M-V single point of a molecule in the DFT code, with a search for lower electronic states (3 atoms): 30 s on 8 vCPUs (AMD EPYC).", "ωB97M-V single point, with a search for lower electronic states (101 atoms): 30 s on one H100.", "rev-vdW-DF2 single points on 3 structures in the DFT code, with a search for lower electronic states (104 atoms): 82 s on 16 vCPUs (AMD EPYC).", "RPBE single points on 3 structures in the DFT code, with a search for lower electronic states (104 atoms): 68 s on 16 vCPUs (AMD EPYC).", "HSE06-D3(BJ) single points on 3 structures in the DFT code, with a search for lower electronic states (104 atoms): 31 s on one H200.", "ωB97M-V single points on 3 structures in the DFT code, with a search for lower electronic states (104 atoms): 61 s on one H200.", "r²SCAN+rVV10 force constants by finite differences in the DFT code, 4 runs (101 to 104 atoms): 352 to 965 s each on 16 vCPUs (AMD EPYC, Intel Xeon).", "r²SCAN+rVV10 force constants by finite differences in the DFT code (3 atoms): 32 s on 8 vCPUs (AMD EPYC).", "single points of a molecule or a capped cluster in HSE06-D3(BJ), ωB97M-V, r²SCAN+rVV10, in a triple-zeta basis, in the DFT code, 7 runs (3 to 21 atoms): 2 to 23 s each on 8 vCPUs (AMD EPYC, AMD EPYC 9755).", "CCSD(T) of a molecule or a capped cluster in a triple-zeta basis, with MP2 in a quadruple-zeta one, in the DFT code, 6 runs (16 to 21 atoms): 60 to 91 s each on 16 vCPUs (AMD EPYC, AMD EPYC 9755, Intel Xeon).", "CCSD(T) of a molecule or a capped cluster in a triple-zeta basis, with MP2 in a quadruple-zeta one, in the DFT code (3 atoms): 3 s on 8 vCPUs (AMD EPYC)."]}